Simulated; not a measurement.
{"property": "binding energies and charge levels of a defect pair", "host": "monoclinic HfO₂", "formula": "HfO2", "space_group": "P2_1/c", "defect": "F on a site of O next to a vacancy of O", "symbol": "F_O–v_O", "method": "The defects' values and the gaps are calculated by DFT, and not measured. The main ones are the hybrid HSE06's, with PBE0's and r²SCAN's beside them where those were obtained. The program is the DFT code, a plane-wave PAW code, at 420 eV, with one mean-value k-point in each supercell. In every functional the cell is held at r²SCAN's lattice, and the host's sites and the distances between them are r²SCAN's. At each charge r²SCAN relaxed many starts in the small cell (sites, bonds made or broken, spins and random moves), and the best of those in the main cell. HSE06 then relaxed the best few at the charges that might be stable, with further starts where a carrier might settle on one atom. PBE0, whose gap is wider, relaxed HSE06's lowest states again. Charged cells have Kumagai and Oba's correction (Phys. Rev. B 89, 195205), by our own code, with the static permittivity. Band edges are the perfect crystal's in the same functional, a hybrid's from a coarse mesh plus r²SCAN's change to a fine one, and they aren't shifted to the measured gap. As a check of the size, r²SCAN's lowest structures were relaxed again in the large cell. There is no spin–orbit coupling, dispersion term or vibrational energy. Each run's spin is collinear and fixed. Open shells with no net spin were tried only on dangling bonds in a covalent crystal, or where some moments had turned over by themselves. Holes on separate anions were mostly tried only with parallel spins, so their net spin is undecided.", "known_error": "Against 60 measured levels of pairs, most of them in Si and none a deep one in an oxide, this method's HSE06 missed by 0.09 eV on average and by at most 0.42, so close levels or spins may be in the wrong order, and 14 of the 60 came out metastable or at or beyond a band's edge. Against 18 measured binding energies HSE06 missed by 0.21 eV on average and by at most 0.74, nearly always binding too strongly. Other functionals' values weren't checked against measurements. Levels in wide-gap oxides and nitrides are probably less sure, since they move with the share of exact exchange. The large cell moved about 95% of r²SCAN's levels and bindings by 0.09 eV or less, though it tends to move a layered host's further. Searching 61 defects again, with three times the random moves, found a lower state in HSE06 for 5 of them, by 0.2 to 0.5 eV, and at 7 of 183 stable charges.", "definitions": "The two parts are nearest neighbours of their kinds of site, and an interstitial lies beside its partner or on an atom beside it. A binding energy is the separate parts' energy less the pair's, so it's positive where they attract. At a fixed charge the parts share it in the cheapest way that their counted states allow, which may leave a hole (h⁺) or an electron (e⁻) to the crystal. At a given Fermi level each has its own stable charge, and electrons come and go at that level. A neutral defect is the lowest of its neutral state and its charged ones with their carriers given to the crystal, at the band's edge or self-trapped. Each charge has the lowest sites, shape and spin that were found for it, so a level may join states on unlike sites. Levels are thermodynamic. Stable charges, structures and unlabelled values are HSE06's. A level at or just beyond an edge is of a localised state, and may lie inside the real gap, above all where HSE06's is too narrow. Another functional's values are for the same charges, from its own valence band, and may lie outside its own gap. They're left out where no such state was obtained in it, or its lowest isn't counted. A state isn't counted if a carrier has over 30% of its weight spread on the far half of the atoms, so shallow, hydrogen-like levels are missing, and such a donor or acceptor shows as charged across the gap. Nor is one in which the host breaks down at an extreme charge, by joining its anions with more holes than the parts bring or by further atoms leaving their sites, though most that have a milder charge's shape do count, as do most pairs with v_O at +2. Such states weren't searched in full. A state's energy is its cell's less the perfect cell's, with its electrons exchanged at the valence band's top and no reservoir for its atoms. Its nearest atoms are in Å from its middle. An atom's moment is the spin in its share of the cell, which can be a neighbour's dangling bond's. A small v is a vacancy.", "notes_with_values_in_HSE06_unless_they_name_another_method": ["Some of these results are doubtful; see the notes after them."], "band_gap_eV": {"HSE06": 5.69, "PBE0": 6.45, "r2SCAN": 4.59}, "binding_energies": {"at_fixed_charge": [{"reaction": "F_O(+1) + v_O(+2) → F_O–v_O(+3)", "binding_eV": {"HSE06": -0.38, "PBE0": -0.38, "r2SCAN": -0.37, "r2SCAN_in_the_large_cell": -0.37}}, {"reaction": "F_O(+1) + v_O(+1) → F_O–v_O(+2)", "binding_eV": {"HSE06": -0.24, "PBE0": -0.24, "r2SCAN": -0.23, "r2SCAN_in_the_large_cell": -0.23}}, {"reaction": "F_O(+1) + v_O(0) → F_O–v_O(+1)", "binding_eV": {"HSE06": 0.02, "PBE0": 0.02, "r2SCAN": 0.02, "r2SCAN_in_the_large_cell": 0.02}}, {"reaction": "F_O(+1) + v_O(-1) → F_O–v_O(0)", "binding_eV": {"HSE06": 0.34, "PBE0": 0.34, "r2SCAN": 0.32, "r2SCAN_in_the_large_cell": 0.33}}, {"reaction": "F_O(0) + v_O(-1) → F_O–v_O(-1)", "binding_eV": {"HSE06": 0.49, "PBE0": 0.5}}, {"reaction": "F_O(0) + v_O(-2) → F_O–v_O(-2)", "binding_eV": {"HSE06": 0.54, "PBE0": 0.56}}], "by_fermi_level_in_HSE06": [{"fermi_level": "the host's own trapped hole's", "reaction": "F_O(+1) + v_O(+2) → F_O–v_O(+3)", "binding_eV": {"HSE06": -0.38}}, {"fermi_level": "mid-gap", "reaction": "F_O(+1) + v_O(+2) → F_O–v_O(+3)", "binding_eV": {"HSE06": -0.38}}, {"fermi_level": "the conduction band's bottom", "reaction": "F_O(-1) + v_O(-2) → F_O–v_O(-2) + e⁻", "binding_eV": {"HSE06": 0.5}}], "between_neutral_defects_in_HSE06": {"binding_eV": {"HSE06": 0.54}, "with_their_carriers_in_the_crystal": []}, "further_apart_in_r2SCAN": {"charge": 3, "about": "Some pairings beyond nearest neighbours, on the nearest pair's kinds of site, each relaxed once at its spin, with no search. A negative energy means that it's bound more strongly.", "pairings": [{"sites_apart_Å": 3.95, "energy_above_the_nearest_pair_eV": {"r2SCAN": -0.11}}, {"sites_apart_Å": 3.99, "energy_above_the_nearest_pair_eV": {"r2SCAN": -0.15}}, {"sites_apart_Å": 4.76, "energy_above_the_nearest_pair_eV": {"r2SCAN": 0.01}}, {"sites_apart_Å": 4.99, "energy_above_the_nearest_pair_eV": {"r2SCAN": 0.0}}]}}, "stable_charges_in_HSE06": [3, 2, 1, 0, -1, -2], "charge_transition_levels": [{"transition": "(+3/+2)", "above_valence_band_eV": {"HSE06": 3.49, "PBE0": 3.87, "r2SCAN": 2.71, "r2SCAN_in_the_large_cell": 2.7}, "below_conduction_band_in_HSE06_eV": 2.2}, {"transition": "(+2/+1)", "above_valence_band_eV": {"HSE06": 3.76, "PBE0": 4.15, "r2SCAN": 3.05, "r2SCAN_in_the_large_cell": 3.05}, "below_conduction_band_in_HSE06_eV": 1.92}, {"transition": "(+1/0)", "above_valence_band_eV": {"HSE06": 5.0, "PBE0": 5.4, "r2SCAN": 4.17, "r2SCAN_in_the_large_cell": 4.16}, "below_conduction_band_in_HSE06_eV": 0.68}, {"transition": "(0/-1)", "above_valence_band_eV": {"HSE06": 5.37, "PBE0": 5.77, "r2SCAN": 4.54, "r2SCAN_in_the_large_cell": 4.55}, "below_conduction_band_in_HSE06_eV": 0.32}, {"transition": "(-1/-2)", "above_valence_band_eV": {"HSE06": 5.59, "PBE0": 6.0, "r2SCAN": 4.71, "r2SCAN_in_the_large_cell": 4.72}, "below_conduction_band_in_HSE06_eV": 0.1}], "levels_at_or_just_beyond_an_edge_in_HSE06": [{"transition": "(-2/-3)", "above_valence_band_eV": {"HSE06": 5.8, "PBE0": 6.21, "r2SCAN": 4.92, "r2SCAN_in_the_large_cell": 4.93}, "below_conduction_band_in_HSE06_eV": -0.11, "below_conduction_band_in_PBE0_eV": 0.24}], "parts_alone": {"F_O": {"stable_charges_in_HSE06": [1, 0, -1], "charge_transition_levels": [{"transition": "(+1/0)", "above_valence_band_eV": {"HSE06": 5.53, "PBE0": 5.93}, "below_conduction_band_in_HSE06_eV": 0.16}, {"transition": "(0/-1)", "above_valence_band_eV": {"HSE06": 5.65, "PBE0": 6.05}, "below_conduction_band_in_HSE06_eV": 0.04}]}, "v_O": {"stable_charges_in_HSE06": [2, 1, 0, -1, -2], "charge_transition_levels": [{"transition": "(+2/+1)", "above_valence_band_eV": {"HSE06": 3.63, "PBE0": 4.01, "r2SCAN": 2.85, "r2SCAN_in_the_large_cell": 2.85}, "below_conduction_band_in_HSE06_eV": 2.05}, {"transition": "(+1/0)", "above_valence_band_eV": {"HSE06": 4.02, "PBE0": 4.4, "r2SCAN": 3.3, "r2SCAN_in_the_large_cell": 3.3}, "below_conduction_band_in_HSE06_eV": 1.67}, {"transition": "(0/-1)", "above_valence_band_eV": {"HSE06": 5.32, "PBE0": 5.72, "r2SCAN": 4.47, "r2SCAN_in_the_large_cell": 4.47}, "below_conduction_band_in_HSE06_eV": 0.37}, {"transition": "(-1/-2)", "above_valence_band_eV": {"HSE06": 5.64, "PBE0": 6.05, "r2SCAN": 4.76, "r2SCAN_in_the_large_cell": 4.76}, "below_conduction_band_in_HSE06_eV": 0.05}]}}, "states": [{"method": "HSE06", "charge": 3, "stable_for_fermi_levels_eV": [0.0, 3.49], "net_spin_μB": 0, "structure": "One F lies on a 3-fold site of O, with 3 Hf at 2.16 to 2.38 Å and 4 O at 2.51 to 2.75 Å. A 3-fold site of O is empty, 2.63 Å from the F.", "energy_eV": {"HSE06": 319.586}, "of_which_Kumagai_Oba_correction_eV": 0.647, "nearest_atoms": ["F 0.22 -0.42 -1.23", "O -2.14 -0.01 0.43", "Hf 2.05 -1.57 -1.09", "Hf -1.05 1.28 -0.77", "Hf -1.52 -1.26 2.05", "Hf 1.72 1.59 1.55", "O 0.73 2.01 -0.27", "Hf -0.56 -1.15 -3.35", "O -2.01 0.05 -2.29", "O -0.57 -0.27 3.62", "O 1.18 -2.14 -2.94", "O 0.34 -2.05 2.13", "O 0.30 2.86 2.24", "O 0.76 -2.99 -0.39", "O 2.55 -0.04 0.31", "O 0.61 0.40 -3.94", "O -2.00 2.62 0.50", "O 2.17 0.08 2.90", "O -1.58 -2.62 -2.08"], "next_state_found": {"method": "HSE06", "higher_by_eV": {"HSE06": 0.11}, "net_spin_μB": 0, "structure": "One F lies on a 3-fold site of O, with 3 Hf at 2.16 to 2.32 Å and 4 O at 2.52 to 2.68 Å. A 3-fold site of O is empty, 2.61 Å from the F."}}, {"method": "HSE06", "charge": 2, "stable_for_fermi_levels_eV": [3.49, 3.76], "net_spin_μB": 1, "structure": "One F lies on a 3-fold site of O, with 3 Hf at 2.16 to 2.34 Å and 4 O at 2.49 to 2.76 Å. A 3-fold site of O is empty, 2.68 Å from the F. Its largest moments, in μB, are 0.26 on Hf, 0.18 on Hf and 0.17 on Hf.", "energy_eV": {"HSE06": 323.075}, "of_which_Kumagai_Oba_correction_eV": 0.254, "nearest_atoms": ["F 0.23 -0.43 -1.25", "Hf 1.58 1.54 1.54", "Hf -1.46 -1.16 2.01", "Hf 2.05 -1.57 -1.07", "Hf -1.05 1.23 -0.67", "Hf -0.56 -1.14 -3.33", "O -2.36 -0.04 0.38", "O 0.74 2.08 -0.34", "O -2.00 0.05 -2.26", "O 1.18 -2.14 -2.93", "O -0.61 -0.34 3.75", "O 0.29 2.93 2.25", "O 0.33 -2.10 2.19", "O 0.76 -2.99 -0.37", "O 0.62 0.41 -3.93", "O 2.56 -0.06 0.32", "O -2.02 2.61 0.55", "O 2.15 0.06 2.92", "O -1.59 -2.61 -2.06", "O 3.00 0.01 -2.28"], "next_state_found": {"method": "HSE06", "higher_by_eV": {"HSE06": 0.06}, "net_spin_μB": 1, "structure": "One F lies on a 3-fold site of O, with 3 Hf at 2.16 to 2.27 Å and 4 O at 2.47 to 2.74 Å. A 3-fold site of O is empty, 2.71 Å from the F. Its largest moments, in μB, are 0.24 on Hf, 0.21 on Hf and 0.16 on Hf."}}, {"method": "HSE06", "charge": 1, "stable_for_fermi_levels_eV": [3.76, 5.0], "net_spin_μB": 0, "structure": "One F lies on a 3-fold site of O, with 3 Hf at 2.15 to 2.28 Å and 6 O at 2.48 to 2.77 Å. A 4-fold site of O is empty, 2.86 Å from the F.", "energy_eV": {"HSE06": 326.839}, "of_which_Kumagai_Oba_correction_eV": 0.032, "nearest_atoms": ["F -1.15 0.19 -0.83", "Hf 0.64 1.34 -0.56", "Hf 2.72 -1.29 -0.15", "Hf -2.47 -1.40 -0.09", "Hf 0.07 -1.73 2.03", "Hf 2.31 0.85 2.45", "Hf -1.98 0.91 -2.83", "O -3.41 -0.27 -1.75", "O 3.44 -0.66 1.74", "O -0.23 1.92 -2.44", "O 1.65 2.30 1.04", "O 0.73 -0.26 3.38", "O 1.57 -0.25 -1.74", "O -1.62 -0.61 1.69", "O 1.62 -2.83 1.04", "O -0.67 -2.34 0.10", "O -0.80 -0.64 -3.44", "O -0.67 2.74 0.15", "O -3.01 2.38 -1.56"], "next_state_found": {"method": "HSE06", "higher_by_eV": {"HSE06": 0.13}, "net_spin_μB": 0, "structure": "One F lies on a 3-fold site of O, with 3 Hf at 2.16 to 2.29 Å and 4 O at 2.48 to 2.75 Å. A 3-fold site of O is empty, 2.75 Å from the F."}}, {"method": "HSE06", "charge": 0, "stable_for_fermi_levels_eV": [5.0, 5.37], "net_spin_μB": 1, "structure": "One F lies on a 3-fold site of O, with 3 Hf at 2.13 to 2.26 Å and 4 O at 2.52 to 2.75 Å. A 4-fold site of O is empty, 3.36 Å from the F. Its largest moments, in μB, are 0.34 on Hf and 0.14 on Hf.", "energy_eV": {"HSE06": 331.842}, "of_which_Kumagai_Oba_correction_eV": 0, "nearest_atoms": ["F 1.43 0.16 -0.86", "Hf -0.01 -1.28 -0.01", "Hf -2.01 1.26 -0.51", "Hf 3.16 1.37 -0.55", "Hf -0.29 0.88 2.44", "Hf -2.52 -1.71 2.07", "Hf 0.55 0.92 -2.80", "O 0.86 -0.65 1.78", "O 2.29 1.95 -2.42", "O -0.92 -0.24 -1.74", "O -0.97 2.36 1.10", "O -1.86 -0.22 3.42", "O 1.74 -0.61 -3.43", "O 1.85 -2.35 0.17", "O -0.95 -2.86 1.09", "O 1.86 2.76 0.17", "O 3.69 -0.14 0.85", "O 4.12 -0.22 -1.76", "O -3.76 0.19 -0.84", "O -3.27 -2.40 0.18", "O -4.23 -0.62 1.78"], "next_state_found": {"method": "HSE06", "higher_by_eV": {"HSE06": 0.07}, "net_spin_μB": 1, "structure": "One F lies on a 3-fold site of O, with 3 Hf at 2.17 to 2.27 Å and 6 O at 2.47 to 2.78 Å. A 4-fold site of O is empty, 2.87 Å from the F. Its largest moments, in μB, are 0.24 on Hf, 0.21 on Hf and 0.10 on Hf."}}, {"method": "HSE06", "charge": -1, "stable_for_fermi_levels_eV": [5.37, 5.59], "net_spin_μB": 0, "structure": "One F lies on a 3-fold site of O, with 3 Hf at 2.11 to 2.25 Å and 4 O at 2.51 to 2.73 Å. A 4-fold site of O is empty, 3.40 Å from the F.", "energy_eV": {"HSE06": 337.212}, "of_which_Kumagai_Oba_correction_eV": 0.142, "nearest_atoms": ["F 1.45 0.15 -0.87", "Hf -0.05 -1.20 0.06", "Hf -1.97 1.23 -0.45", "Hf 3.13 1.38 -0.54", "Hf -0.32 0.90 2.39", "Hf -2.53 -1.68 2.08", "Hf 0.53 0.93 -2.77", "O 2.28 1.96 -2.41", "O 0.84 -0.68 1.85", "O -0.95 -0.23 -1.74", "O -1.88 -0.20 3.43", "O -1.00 2.45 1.12", "O 1.72 -0.60 -3.43", "O 1.84 -2.33 0.19", "O -0.97 -2.87 1.11", "O 4.11 -0.21 -1.75", "O 3.67 -0.12 0.86", "O 1.84 2.78 0.18", "O -3.78 0.19 -0.82"], "next_state_found": {"method": "HSE06", "higher_by_eV": {"HSE06": 0.11}, "net_spin_μB": 0, "structure": "One F lies on a 3-fold site of O, with 3 Hf at 2.16 to 2.27 Å and 6 O at 2.48 to 2.79 Å. A 4-fold site of O is empty, 2.87 Å from the F."}}, {"method": "HSE06", "charge": -2, "stable_for_fermi_levels_eV": [5.59, 5.69], "net_spin_μB": 1, "structure": "One F lies on a 3-fold site of O, with 3 Hf at 2.11 to 2.25 Å and 3 O at 2.51 to 2.68 Å. A 4-fold site of O is empty, 3.40 Å from the F. Its largest moments, in μB, are 0.22 on Hf and 0.18 on Hf.", "energy_eV": {"HSE06": 342.801}, "of_which_Kumagai_Oba_correction_eV": 0.451, "nearest_atoms": ["F 1.45 0.16 -0.87", "Hf -0.05 -1.23 0.07", "Hf -1.96 1.22 -0.39", "Hf -0.40 0.87 2.33", "Hf 3.14 1.38 -0.54", "Hf -2.51 -1.66 2.07", "Hf 0.52 0.92 -2.76", "O 2.28 1.95 -2.42", "O 0.90 -0.63 1.80", "O -0.95 -0.24 -1.72", "O -1.93 -0.22 3.49", "O 1.72 -0.61 -3.42", "O 1.84 -2.35 0.19", "O -0.87 2.53 1.09", "O -0.95 -2.91 1.08", "O 4.11 -0.21 -1.76", "O 3.69 -0.13 0.85", "O 1.87 2.80 0.15", "O -3.78 0.19 -0.81", "O -3.29 -2.38 0.19"], "next_state_found": {"method": "HSE06", "higher_by_eV": {"HSE06": 0.1}, "net_spin_μB": 1, "structure": "One F lies on a 3-fold site of O, with 3 Hf at 2.16 to 2.29 Å and 6 O at 2.48 to 2.79 Å. A 4-fold site of O is empty, 2.85 Å from the F. Its largest moments, in μB, are 0.18 on Hf and 0.18 on Hf."}}, {"method": "HSE06", "charge": -3, "stable_for_fermi_levels_eV": null, "net_spin_μB": 0, "structure": "One F lies on a 3-fold site of O, with 3 Hf at 2.11 to 2.26 Å and 3 O at 2.50 to 2.68 Å. A 4-fold site of O is empty, 3.40 Å from the F.", "energy_eV": {"HSE06": 348.602}, "of_which_Kumagai_Oba_correction_eV": 0.928}, {"method": "HSE06", "charge": -4, "stable_for_fermi_levels_eV": null, "net_spin_μB": 1, "structure": "One F lies between the sites, with 3 Hf at 2.14 to 2.60 Å and 4 O at 2.38 to 2.67 Å. A 3-fold site of O is empty, 1.14 Å from the F. A 3-fold site of O is empty, 3.90 Å from the F. The two empty sites are 2.79 Å apart. Of the host's other atoms, these have drawn together: Hf–Hf from 3.91 to 2.95 Å. Of the host's other atoms, these have drawn apart: Hf–O from 2.16 to 2.91 Å. Its largest moments, in μB, are 0.43 on Hf, 0.13 on Hf and 0.11 on Hf.", "energy_eV": {"HSE06": 354.552}, "of_which_Kumagai_Oba_correction_eV": 1.436}, {"method": "HSE06", "charge": -5, "stable_for_fermi_levels_eV": null, "net_spin_μB": 0, "structure": "One F lies between the sites, with 3 Hf at 2.11 to 2.67 Å and 5 O at 2.39 to 2.72 Å. A 3-fold site of O is empty, 1.08 Å from the F. A 3-fold site of O is empty, 3.84 Å from the F. The two empty sites are 2.79 Å apart. Of the host's other atoms, these have drawn together: Hf–Hf from 3.91 to 2.98 Å and Hf–Hf from 4.02 to 3.29 Å. Of the host's other atoms, these have drawn apart: Hf–O from 2.16 to 2.86 Å and Hf–O from 2.25 to 2.93 Å.", "energy_eV": {"HSE06": 360.534}, "of_which_Kumagai_Oba_correction_eV": 2.117}], "search": {"charges_tried": [-5, -4, -3, -2, -1, 0, 1, 2, 3], "r2SCAN_relaxations_in_the_small_cell": 522, "r2SCAN_relaxations_in_the_main_cell": 63, "HSE06_relaxations": 42}, "host_crystal": {"lattice": "relaxed in r²SCAN", "primitive_cell_Å": ["5.1140 0.0000 -0.0063", "0.0000 5.1815 0.0000", "-0.8642 0.0000 5.2243"], "atoms_Å": ["Hf 0.8923 0.2168 1.5230", "Hf 3.3574 4.9648 3.6950", "Hf 3.7896 2.8075 1.0828", "Hf 0.4602 2.3740 4.1351", "O -0.1845 3.8465 2.7241", "O 4.4343 1.3350 2.4938", "O 4.0022 1.2557 5.1060", "O 0.2476 3.9258 0.1120", "O 1.6318 0.8613 3.4243", "O 2.6180 4.3202 1.7937", "O 2.1859 3.4521 4.4058", "O 2.0639 1.7294 0.8121"], "static_permittivity_in_r2SCAN_xx_yy_zz": [19.8, 18.3, 15.0], "supercells": {"small": {"atoms": 96, "nearest_image_Å": 10.6}, "main": {"atoms": 144, "nearest_image_Å": 12.4, "matrix": [[-1, 2, -1], [1, 2, 1], [2, -1, -1]], "k_point": [0.23, -0.23, -0.208]}, "large": {"atoms": 288, "nearest_image_Å": 15.9}}}, "notes_on_the_results": {"notes_with_values_in_HSE06_unless_they_name_another_method": ["As the cell gives it, F_O would also take the charge -2 within 0.3 eV of the conduction band. That isn't counted, as those electrons may be the host's own, and so may those of any level as near to that band.", "v_O(-2) has another spin within 0.1 eV, so its spin is undecided.", "In HSE06 the host traps a hole by itself, 0.10 eV from the band's edge, so a further one that a defect holds no more than 0.05 eV deeper isn't counted."]}, "run_times": ["search of many r²SCAN relaxations, four at a time, in the small cell, 14 runs (95 to 96 atoms): 2,059 to 4,711 s each on 16 vCPUs (AMD EPYC).", "r²SCAN relaxation, in the main cell, 68 runs: 77 to 590 s each on 8 vCPUs (AMD EPYC, Intel Xeon).", "HSE06 band edges, in the primitive cell (12 atoms): 17 s on 32 vCPUs (AMD EPYC).", "r²SCAN band edges, in the primitive cell, 2 runs (12 atoms): 8 to 42 s each on 32 vCPUs (AMD EPYC).", "HSE06 relaxation, in the main cell, 43 runs: 7 to 29 s each on one H100.", "r²SCAN relaxation, in the large cell: 94 s on 32 vCPUs (AMD EPYC).", "r²SCAN relaxation, in the large cell, 7 runs: 7 to 18 s each on one H100.", "PBE0 relaxation, in the main cell, 8 runs: 6 to 19 s each on one H100.", "PBE0 band edges, in the primitive cell (12 atoms): 15 s on 32 vCPUs (AMD EPYC)."]}